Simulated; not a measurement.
{"step": "Mo(CH3)Cl* → Mo(CH3)* + Cl*", "face": "Mo(110)", "about": "Part of a network of reactions for the thermal atomic layer deposition of Mo on itself. The slab was cut from the crystal at rev-vdW-DF2's lattice (a = 3.149 Å), and is 6.7 Å thick, with its lowest 50% of atoms held. In rev-vdW-DF2's tests of this slab with Cl, CO and an adatom, a finer k-mesh than the energies' moved an energy of adsorption by up to 0.03 eV (1.5%), a wider cell (where the site was the same) by 0.02 eV (0.8%), and more held layers by 0.02 eV (0.9%), where the percentages are of those energies' mean size. ", "method": "Plane-wave PAW DFT in our DFT code. rev-vdW-DF2 made the structures and vibrations, from starts that learned potentials proposed, and r²SCAN+rVV10, optB88-vdW and RPBE are single points on those structures. optB88-vdW is close kin to rev-vdW-DF2, so their agreement shows little, and RPBE has no dispersion, so it binds large fragments too weakly. A star marks what is adsorbed. Each fragment is alone in its cell on a clean face, where a film that grows is crowded and rough. Energies are electronic, with no zero-point energy unless they say so. The slab is Mo64, with its lowest 32 atoms held, in a cell of 1.12 nm² by 22.5 Å, with a dipole correction. Its k-mesh is 2×2 shifted for structures and 3×3 for energies, which are extrapolated from a Gaussian smearing of 0.2 eV. Each energy had a search for lower electronic states. rev-vdW-DF2's also tested for a magnet, and the other methods have spin only where it found one. Wavenumbers are with the slab held still, so by the reduced mass the stretch of a bond to one of its atoms is too low, by up to about half where that atom is much the lighter. Reactants and products are each at their lowest found, and apart, from runs that aren't among those timed here. Atoms count as bonded within 1.22 times the sum of their covalent radii plus 0.1 Å, and hollows of different stacking aren't told apart.", "search": "The learned potential PET-MAD began 18 scans and 40 guesses with the bonds half made, and refined the lowest, which it also tried at 24 other places. Another learned potential climbed from 32 copies of the lowest tops. DFT tried 3 of the lowest paths, and a lower one may exist. Moves between sites and conformers are taken to be faster than the step. One calculator jumped between all these structures, which is the likely cause of any warning on its trajectory's energy.", "known_errors": ["Against 15 barriers of small molecules on Ru, Rh, Ir and NiAl, derived from measurements (three are those of functionals that match molecular beams, one of them RPBE), the mean absolute error was 0.41 eV (46% of the mean size) in rev-vdW-DF2, 0.50 (55%) in r²SCAN+rVV10, 0.35 (39%) in optB88-vdW and 0.16 (18%) in RPBE. On average rev-vdW-DF2 put the 7 from the gas 0.56 eV (77%) too low, the 5 splittings on the surface 0.29 eV (31%) too low and the 3 recombinations 0.28 eV (22%) too high. In rev-vdW-DF2, 29 differences between them of over 0.2 eV (0.87 on average) were 58% off, and 86% had the right sign. So rev-vdW-DF2 missed our pass mark (0.2 eV and 25%, with differences under 50% off and 85% right in sign). RPBE met it. Trends between faces are barely tested. No measured case had a halogen, a precursor or a large ligand, or was on Mo or a silicide.", "In all 26 whole reactions that were checked against tabulated enthalpies (of metal halides, carbonyls and RuO₄), all four methods put the way from the gaseous precursor to the film too far uphill, by a mean 1.6 to 1.9 eV a molecule (47% to 57% of the mean size). Their spread doesn't show this error, and how it's shared among the steps is unknown.", "A random 162 steps were searched again on PET-MAD alone, about three times as hard and from another seed. In rev-vdW-DF2 its top was over 0.1 eV lower (about 14% of a typical barrier) in 24, and that much higher in 11. Only 10 of the lower ones were converged saddles that lead to the products, and those were at most 0.5 eV lower.", "As a test of the program alone, VASP made r²SCAN+rVV10 single points on the same structures for 1099 steps of smaller fragments without spin. Its barriers differed from our DFT code's by a mean 0.004 eV (0.6% of their mean size), and by at most 0.03."], "outcome": "The top is a saddle that was converged on DFT's forces, with a negative curvature along its mode. DFT relaxations from its two sides gave the structures before and after it. Those could stop at 0.05 eV/Å, so either may be a shelf and no true minimum.", "top_above_the_reactants_eV": {"rev-vdW-DF2": 0.36, "r²SCAN+rVV10": 0.38, "optB88-vdW": 0.38, "RPBE": 0.47, "range": "0.11 eV, 28% of their mean size (0.02 eV without RPBE)"}, "reaction_energy_eV": {"rev-vdW-DF2": 0.26, "r²SCAN+rVV10": 0.27, "optB88-vdW": 0.27, "RPBE": 0.33, "range": "0.07 eV, 25% of their mean size (0.01 eV without RPBE)", "signs": "agree"}, "rates": {"about": "By transition-state theory, at kT/h over the highest in free energy of the top and the two sides, with no tunnelling, diffusion or count of equivalent paths. Where two fragments meet, a constant is per site, and is to be multiplied by both coverages. The adsorbate's atoms vibrate harmonically on a rigid slab, with imaginary modes and those under 50 cm⁻¹ raised to that, which understates the entropy of what is loosely bound.", "°C": [200, 300, 400], "forward": {"rev-vdW-DF2_zero_point_change_to_the_top_eV": -0.02, "rev-vdW-DF2_prefactor_over_the_top_at_300_°C_per_s": "3.2e+12", "log10_rate_constant_per_s": {"rev-vdW-DF2": [8.8, 9.5, 10.0], "r²SCAN+rVV10": [8.6, 9.3, 9.8], "optB88-vdW": [8.6, 9.3, 9.8], "RPBE": [7.6, 8.5, 9.1], "range": [1.2, 1.0, 0.9], "range_without_RPBE": [0.2, 0.2, 0.2]}}, "backward": {"rev-vdW-DF2_zero_point_change_to_the_top_eV": -0.01, "rev-vdW-DF2_prefactor_over_the_top_at_300_°C_per_s": "2.2e+12", "log10_rate_constant_per_s": {"rev-vdW-DF2": [11.3, 11.5, 11.6], "r²SCAN+rVV10": [11.2, 11.4, 11.6], "optB88-vdW": [11.2, 11.4, 11.6], "RPBE": [10.9, 11.2, 11.4], "range": [0.4, 0.3, 0.2], "range_without_RPBE": [0.1, 0.1, 0.0]}}}, "in_rev-vdW-DF2": {"apart": {"Mo(CH3)Cl*": "Mo to 4 Mo; C to 1 Mo; H to 1 Mo; Cl to 1 Mo", "Mo(CH3)*": "Mo to 4 Mo; C to 1 Mo", "Cl*": "Cl to 3 Mo"}, "along_the_path": {"before": {"eV_against_the_top_on_the_structures_mesh": -0.04, "parting_Mo1–Cl6_Å": 2.86, "bonded": "Mo to 4 Mo; C to 1 Mo; H to 1 Mo; Cl to 3 Mo"}, "top": {"eV_against_the_top_on_the_structures_mesh": 0.0, "parting_Mo1–Cl6_Å": 3.36, "bonded": "Mo to 4 Mo; C to 1 Mo; H to 1 Mo; Cl to 3 Mo"}, "after": {"eV_against_the_top_on_the_structures_mesh": -0.01, "parting_Mo1–Cl6_Å": 3.67, "bonded": "Mo to 4 Mo; C to 1 Mo; Cl to 3 Mo"}}, "at_the_top": {"bonds_to_the_slab_Å": {"Mo1–Mo(s)": [2.42, 2.45, 2.83, 2.95], "C2–Mo(s)": [2.42], "H4–Mo(s)": [2.14], "Cl6–Mo(s)": [2.5, 2.61, 2.61]}, "own_bonds_Å": {"Mo1–C2": 2.16, "C2–H3": 1.11, "C2–H4": 1.14, "C2–H5": 1.1}, "bader_charge_e": -0.8, "bader_charges_e": {"Mo1": 0.26, "C2": -0.47, "H3": 0.02, "H4": -0.01, "H5": 0.03, "Cl6": -0.63}, "work_function_eV": {"clean": 4.84, "with_it": 4.26}, "d_band_centre_of_the_bonded_atoms_when_clean_eV": -0.21, "largest_move_of_a_slab_atom_Å": 0.17, "wavenumbers_cm-1": "16i 102 121 128 140 201 224 252 255 416 538 546 1182 1259 1356 2538 2885 2961", "structure_Å": "Mo1 0.00 0.00 1.90; C2 1.60 -1.28 2.58; H3 2.12 -0.54 3.21; H4 2.45 -1.89 2.13; H5 1.03 -2.00 3.18; Cl6 -1.60 2.96 1.99; Mo(s) -1.00 -1.30 0.07; Mo(s) -1.93 1.25 0.05; Mo(s) 1.78 -1.36 0.16; Mo(s) 0.90 1.25 0.03; Mo(s) -2.89 3.87 0.06; Mo(s) -0.05 3.79 0.06"}}, "run_times": ["a search for a fragment's poses with the learned potential PET-MAD (70 atoms): 409 s on 16 vCPUs (Intel Xeon).", "a search for a step's saddles with the learned potential PET-MAD (70 atoms): 700 s on 16 vCPUs (AMD EPYC).", "rev-vdW-DF2 search for a saddle and its ends in our DFT code, with the learned potential PET-MAD choosing the steps (70 atoms): 915 s on 16 vCPUs (Intel Xeon).", "rev-vdW-DF2 relaxation of a slab in our DFT code (64 atoms): 29 s on 16 vCPUs (AMD EPYC).", "rev-vdW-DF2 single point on a slab in our DFT code, with a search for lower electronic states, 3 runs (64 to 70 atoms): 19 to 538 s each on 16 vCPUs (AMD EPYC, Intel Xeon).", "r²SCAN+rVV10 single point on a slab in our DFT code, with a search for lower electronic states, 2 runs (64 to 70 atoms): 123 to 145 s each on 16 vCPUs (AMD EPYC).", "optB88-vdW single point on a slab in our DFT code, with a search for lower electronic states, 2 runs (64 to 70 atoms): 37 to 105 s each on 16 vCPUs (AMD EPYC, Intel Xeon).", "RPBE single point on a slab in our DFT code, with a search for lower electronic states, 2 runs (64 to 70 atoms): 32 to 100 s each on 16 vCPUs (AMD EPYC, Intel Xeon).", "searches for saddles and their ends with a learned potential, and not DFT (70 atoms): 17 s on one shared H100.", "rev-vdW-DF2 force constants of an adsorbate by finite differences in our DFT code (70 atoms): 680 s on 16 vCPUs (Intel Xeon)."]}